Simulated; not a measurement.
{"formula": "Lu2RhIr", "space_group": "Fm-3m", "property": "Bader charges", "method": {"name": "r²SCAN, with Bader's analysis of the density", "program": "our DFT code", "known_error": "In our tests on over 100 crystals, our DFT code's and VASP's mean charges of an element differed by 0.01 e in the median, and by about 0.3 e at most, in perchlorates, where our DFT code's match a calculation with all the electrons."}, "notes": ["A Bader charge is not an oxidation state: in a salt it's usually smaller, and in an alloy it also counts how the atoms share the space.", "Our own script averages the atoms' charges, and gives any maximum of the density on a bond between two like atoms of a non-metal or metalloid to those atoms.", "Electrons between the atoms, as in an electride, count as an atom's unless the density has a maximum there.", "The values leave out spin–orbit coupling."], "structure": {"cell": {"a": 6.667}, "sites": [["Lu", "8c", 0.25, 0.25, 0.25], ["Rh", "4a", 0, 0, 0], ["Ir", "4b", 0.5, 0.5, 0.5]], "relaxed_in": "r²SCAN", "starting_structure": "a calculated one from the Materials Project"}, "values": {"mean_charges_e": {"Lu": 1.59, "Rh": -1.27, "Ir": -1.91}, "mean_basin_volumes_Å3": {"Lu": 13.3, "Rh": 21.8, "Ir": 25.7}}, "ground_state": {"method": "r²SCAN", "program": "our DFT code", "energy_above_hull_meV_per_atom": 0, "magnetic_order": "none"}, "run_times": {"this_property": ["Our DFT code, r²SCAN single point with Bader charges (4 atoms, 14×14×14 k-mesh): 33 s on 4 vCPUs (Intel Xeon)."]}}